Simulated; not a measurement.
{"formula": "Ba3Au2Sn2", "space_group": "C2/m", "property": "electric field gradients and quadrupole couplings", "method": {"name": "r²SCAN", "program": "dft", "known_error": "These runs use's own PAW data, which differ from the ground state's."}, "notes": ["The gradients are for atoms at rest. Vzz is the tensor's principal value of largest size. A coupling is the size of eQVzz/h, for the isotope's tabulated quadrupole moment Q (Stone, IAEA, INDC(NDS)-0833, 2021). A site's number counts its element's sites in the structure's order.", "Spin–orbit coupling is left out, which can move the gradients at and beside Au and Sn. In our tests it moved some heavy elements' by next to nothing, and Bi's in Bi₂Se₃ by over half."], "caution": "Some of these results are doubtful; see the notes after them.", "structure": {"cell": {"a": 12.421, "b": 4.974, "c": 8.436, "beta": 110.21}, "sites": [["Ba", "2a", 0, 0, 0], ["Ba", "4i", 0.183, 0, 0.6562], ["Au", "4i", 0.3113, 0, 0.0736], ["Sn", "4i", 0.4722, 0, 0.6536]], "relaxed_in": "r²SCAN", "starting_structure": "a calculated one from the Alexandria database"}, "values": {"sites": {"Ba1": {"Vzz_1e21_V_per_m2": -4.88, "asymmetry": 0.5, "isotope": "137Ba", "quadrupole_coupling_size_MHz": 27.8, "highest_NQR_line_MHz": 14.5}, "Ba2": {"Vzz_1e21_V_per_m2": -3.42, "asymmetry": 0.44, "isotope": "137Ba", "quadrupole_coupling_size_MHz": 19.5, "highest_NQR_line_MHz": 10.1}, "Au": {"Vzz_1e21_V_per_m2": 40.1, "asymmetry": 0.45, "Vzz_axis": "at 87° to its shortest bond (to Sn)", "isotope": "197Au", "quadrupole_coupling_size_MHz": 531, "highest_NQR_line_MHz": 274}, "Sn": {"Vzz_1e21_V_per_m2": 11.4, "asymmetry": 0.57}}}, "ground_state": {"method": "r²SCAN", "program": "dft", "energy_above_hull_meV_per_atom": 48, "magnetic_order": "none"}, "notes_on_the_results": {"notes": ["By Löwdin's projections in the DFT code, Au's d orbitals hold 9.71 electrons, and dxy + dx²−y² − (dxz + dyz)/2 − dz² is −0.01, with z along the axis of Vzz. These counts move charge from anions to cations, so they compare only between sites with like neighbours, and to about 0.03 electron. A positive imbalance makes Vzz more positive, but uneven p orbitals, which aren't counted, often outweigh it.", "The gradient at Au is less sure than the known error says. Those of linear gold(I) were 11 to 38% too small, and those of square-planar gold(III) up to 1.9 mm/s off, most of all where the measured one is near zero.", "At Ba1, Ba2 and Sn, a coarser mesh of k-points may change the gradient by up to a quarter, or by 0.04 × 10²¹ V/m² where it is small."]}, "run_times": {"this_property": ["r²SCAN single point with electric field gradients (7 atoms, 1,728 k-points): 35 s on 16 vCPUs (Intel Xeon).", "r²SCAN single point with electric field gradients on a coarser k-mesh as a check (7 atoms, 864 k-points): 57 s on 4 vCPUs (Intel Xeon).", "r²SCAN single point (7 atoms, 400 k-points): 16 s on 16 vCPUs (AMD EPYC).", "Together these used 17 vCPU-minutes."]}}